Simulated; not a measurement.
{"fragment": "cyclo[CH2CH2CH2CH2CHCH]", "formula": "C6H10", "face": "Cu(111)", "about": "Part of a network of reactions for the thermal atomic layer deposition of Cu on itself. The slab was cut from the crystal at rev-vdW-DF2's lattice (a = 3.608 Å), and is 6.2 Å thick, with its lowest 50% of atoms held. In rev-vdW-DF2's tests of this slab with Cl, CO and an adatom, a finer k-mesh than the energies' moved an energy of adsorption by up to 0.02 eV (1.4%), a wider cell (where the site was the same) by 0.03 eV (2.2%), and more held layers by 0.04 eV (3.0%), where the percentages are of those energies' mean size.", "method": "Plane-wave PAW DFT. rev-vdW-DF2 made the structures and vibrations, from starts that learned potentials proposed, and r²SCAN+rVV10, optB88-vdW and RPBE are single points on those structures. optB88-vdW is close kin to rev-vdW-DF2, so their agreement shows little, and RPBE has no dispersion, so it binds large fragments too weakly. A star marks what is adsorbed. Each fragment is alone in its cell on a clean face, where a film that grows is crowded and rough. Energies are electronic, with no zero-point energy unless they say so. The slab is Cu64, with its lowest 32 atoms held, in a cell of 0.90 nm² by 25 Å, with a dipole correction. Its k-mesh is 2×2 shifted for structures and 4×4 shifted for energies, which are extrapolated from a Gaussian smearing of 0.2 eV. Each energy had a search for lower electronic states. rev-vdW-DF2's also tested for a magnet, and the other methods have spin only where it found one. Free molecules and solids were relaxed in rev-vdW-DF2 too, in cells and meshes of their own, and each method has one cutoff for them and the slab. Atoms count as bonded within 1.22 times the sum of their covalent radii plus 0.1 Å, and hollows of different stacking aren't told apart. Wavenumbers are with the slab held still, so by the reduced mass the stretch of a bond to one of its atoms is too low, by up to about half where that atom is much the lighter.", "search": "The learned potential PET-MAD relaxed 112 starts, which were made by docking it at random sites. It then tried 96 changes to the lowest. Another learned potential relaxed 144 more starts. DFT relaxed 5 of the proposed structures.", "known_errors": ["Against 9 binding energies of H, O and small molecules on Ru, Rh and Ir, derived from measurements, the mean absolute error was 0.33 eV (29% of the mean size) in rev-vdW-DF2, 0.49 (43%) in r²SCAN+rVV10, 0.33 (29%) in optB88-vdW and 0.29 (25%) in RPBE. In rev-vdW-DF2, all of them were too strong. RPBE's error is mostly that of NH₃ and two alkanes, which it binds too weakly or not at all. In rev-vdW-DF2, 7 differences between them of over 0.2 eV (0.61 on average) were 25% off, and 100% had the right sign. So rev-vdW-DF2 missed our pass mark (0.2 eV and 25%, with differences under 50% off and 85% right in sign). Trends between faces are barely tested. No measured case had a halogen, a precursor or a large ligand, or was on Mo or a compound.", "A random 75 early fragments were searched again, about three times as hard and from another seed. In rev-vdW-DF2 that found a state over 0.1 eV lower (3% of a mean formation energy) in 6 of them, by at most 0.8 eV. The larger ones among them had had about 50 to 65 starts on PET-MAD, where later ones have 112."], "adsorption_energy_eV": {"reaction": "cyclo[CH2CH2CH2CH2CHCH](g) → cyclo[CH2CH2CH2CH2CHCH]*", "rev-vdW-DF2": -0.61, "r²SCAN+rVV10": -0.83, "optB88-vdW": -0.71, "RPBE": 0.42, "range": "1.25 eV, 195% of their mean size (0.22 eV without RPBE)", "signs": "differ, but only by RPBE's"}, "formation_energy_eV": {"reaction": "6 CH4(g) → cyclo[CH2CH2CH2CH2CHCH]* + 7 H2(g)", "rev-vdW-DF2": 4.62, "r²SCAN+rVV10": 5.09, "optB88-vdW": 4.5, "RPBE": 6.44, "range": "1.94 eV, 38% of their mean size (0.59 eV without RPBE)", "signs": "agree"}, "desorption": {"about": "Whole, by detailed balance with an ideal gas, assuming that every collision sticks with no barrier, on 15 sites a nm². It may react sooner. The adsorbate's atoms vibrate harmonically on a rigid slab, with imaginary modes and those under 50 cm⁻¹ raised to that, which understates the entropy of what is loosely bound.", "°C": [200, 300, 400], "rev-vdW-DF2_zero_point_change_on_adsorbing_eV": -0.01, "free_energy_of_adsorption_at_10_Pa_eV": {"rev-vdW-DF2": [0.57, 0.81, 1.04], "r²SCAN+rVV10": [0.35, 0.59, 0.82], "optB88-vdW": [0.47, 0.7, 0.94]}, "log10_rate_constant_per_s": {"rev-vdW-DF2": [10.0, 11.0, 11.7], "r²SCAN+rVV10": [7.7, 9.1, 10.0], "optB88-vdW": [8.9, 10.1, 10.9], "range": [2.3, 1.9, 1.7]}, "unbound_at_this_structure_or_too_weakly_bound_for_a_rate_in": ["RPBE"]}, "in_rev-vdW-DF2": {"bonded": "no bond to the slab", "bonds_to_the_slab_Å": "none, and the nearest contact is 2.35 Å", "own_bonds_Å": {"C1–C3": 1.35, "C3–C5": 1.5, "C5–C8": 1.53, "C8–C11": 1.53, "C1–C14": 1.5, "C11–C14": 1.53}, "bader_charge_e": 0.01, "bader_charges_e": {"C1": -0.07, "C3": -0.07, "C5": 0.04, "C8": 0.05, "C11": 0.04, "C14": 0.04}, "work_function_eV": {"clean": 5.02, "with_it": 4.17}, "largest_move_of_a_slab_atom_Å": 0.12, "wavenumbers_cm-1": "41 52 53 71 94 99 204 274 375 442 490 638 709 783 812 862 885 892 944 984 1024 1044 1054 1109 1120 1199 1217 1243 1304 1309 1317 1334 1371 1393 1401 1415 1438 1597 2791 2797 2871 2903 2919 2946 2968 2973 3009 3026", "poses_and_their_eV_above_it_on_the_structures_mesh": [["no bond to the slab", 0.0], ["no bond to the slab", 0.19]], "structure_Å": "C1 0.00 0.00 2.77; H2 0.07 -1.07 2.54; C3 -1.22 0.59 2.77; H4 -2.10 0.00 2.50; C5 -1.45 2.00 3.24; H6 -2.37 2.04 3.84; H7 -1.66 2.66 2.36; C8 -0.25 2.56 4.02; H9 -0.35 3.65 4.13; H10 -0.26 2.14 5.04; C11 1.07 2.21 3.34; H12 1.92 2.66 3.87; H13 1.07 2.64 2.32; C14 1.25 0.70 3.24; H15 2.09 0.45 2.56; H16 1.54 0.27 4.22"}, "run_times": ["a search for a fragment's poses with the learned potential PET-MAD (80 atoms): 540 s on 16 vCPUs (AMD EPYC).", "relaxations with a learned potential, and not DFT (80 atoms): 27 s on one shared H100.", "rev-vdW-DF2 relaxation of a slab, 6 runs (64 to 80 atoms): 33 to 831 s each on 16 vCPUs (AMD EPYC, Intel Xeon).", "rev-vdW-DF2 single point on a slab, with a search for lower electronic states, 3 runs (64 to 80 atoms): 22 to 534 s each on 16 vCPUs (AMD EPYC, Intel Xeon).", "r²SCAN+rVV10 single point on a slab, with a search for lower electronic states, 2 runs (64 to 80 atoms): 210 to 314 s each on 16 vCPUs (AMD EPYC).", "optB88-vdW single point on a slab, with a search for lower electronic states, 2 runs (64 to 80 atoms): 55 to 73 s each on 16 vCPUs (AMD EPYC, Intel Xeon).", "RPBE single point on a slab, with a search for lower electronic states, 2 runs (64 to 80 atoms): 50 to 62 s each on 16 vCPUs (AMD EPYC, Intel Xeon).", "rev-vdW-DF2 force constants of an adsorbate by finite differences in the DFT code, 3 runs (80 atoms): 533 to 1,048 s each on 16 vCPUs (Intel Xeon)."]}